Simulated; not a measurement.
{"formula": "Sr4Pt2Zn3", "space_group": "C2/m", "property": "optical response and colour of a metal", "method": {"name": "r²SCAN", "program": "dft", "known_error": "In our tests on 21 metals, its reflectance near 633 nm missed the measured one by 4 percentage points in the median, but by 19 to 28 in copper, TiN and AuAl₂, and in an earlier test by 38 in VN."}, "notes": ["The spectrum is that of independent particles, without local fields or spin–orbit coupling. The free electrons' damping isn't calculated, but taken as 0.1 eV. The transitions between bands are smeared by 0.1 eV, and their lifetimes, which would smooth peaks and dips, are left out.", "A reflectance is a flat surface's at normal incidence, and the colour is that of its mirror reflection in daylight. They and ε are means over polarisations. The film is free-standing and has that mean ε, and the sunlight is AM1.5G. The sphere is far smaller than the wavelength, and a value for a range is a mean over photon energy.", "The lowest plasmon is taken as the first energy at which ε₁ rises through zero with an ε₂ under 2, or under 5 if that zero is sharp. The strongest peak of energy loss can lie far higher. Over 8 eV ε₁ often grazes zero, so the plasmon can be many eV wide, and another zero could have counted. Its energy hasn't been tested against measurement."], "values": {"unscreened_plasma_energy_of_free_electrons_eV": 3.08, "least_unscreened_plasma_energy_over_polarisations_eV": 2.36, "polarisation_of_plasmon_and_onset": "in the direction in which the crystal conducts best", "lowest_plasmon_eV": 8.3, "interband_onset_eV": null, "reflectance_percent": {"450 nm": 47, "550 nm": 59, "633 nm": 59, "650 nm": 60}, "permittivity_at_633_nm": {"ε1": -7.0, "ε2": 11}, "interband_ε2": {"0.5 eV": 56, "0.75 eV": 40, "1 eV": 32, "1.25 eV": 24, "1.5 eV": 19, "2 eV": 11, "3 eV": 5.0, "5 eV": 3.7}, "plasmonic_quality_−ε1/ε2_at_633_nm": 0.61, "colour_CIELAB": {"L*": 80, "a*": -2, "b*": 10, "C*": 10}, "sunlight_absorbed_by_an_opaque_piece_percent": 41, "daylight_through_a_10_nm_film_percent": 41, "width_of_hyperbolic_range_eV": 0.0, "absorption_of_a_small_sphere_in_water_um2_per_um3": {"400 to 700 nm": 33, "700 to 1350 nm": 6.6}, "mean_interband_ε2_from_800_to_2500_nm": 32}, "structure": {"cell": {"a": 16.507, "b": 4.169, "c": 7.537, "beta": 108.95}, "sites": [["Sr", "4i", 0.2332, 0, 0.1917], ["Sr", "4i", 0.4275, 0, 0.6335], ["Pt", "4i", 0.4046, 0, 0.0434], ["Zn", "2a", 0, 0, 0], ["Zn", "4i", 0.0966, 0, 0.7578]], "relaxed_in": "r²SCAN", "starting_structure": "a calculated one from the Alexandria database"}, "ground_state": {"method": "r²SCAN", "program": "dft", "energy_above_hull_meV_per_atom": 60, "magnetic_order": "none"}, "notes_on_the_results": {"notes": ["The free electrons' plasma energy is 3.08 eV (3.4 along b, 3.3 at 33° from a and 2.4 at 52° from c). The plasmon is given for light polarised in the direction in which the crystal conducts best. With the transitions between bands, the lowest plasmon lies at 8.30 eV, where that polarisation's ε₁ rises through zero and ε₂, with the free electrons' part, is 1.3.", "Up to 8 eV, the mean ε₂ of the transitions between bands has a local peak of 5.9 at 4.2 eV. For light polarised in the direction in which the crystal conducts best, the ε₂ of the transitions between bands is already over 1 at 0.3 eV, the lowest energy that is looked at, so no onset is given. A clear window, in which it stays under 1 just above the plasmon, is looked for only where the plasmon lies under 5 eV.", "At 633 nm, by axis, ε is −14 + 12i along b, −6.4 + 10i at 23° from c and −0.95 + 12i at 42° from a. Depending on the polarisation, the reflectance runs from 48 to 73%, a contrast of 24 points by the unrounded values.", "The absorption of a small sphere of it in water has no strong, clear peak between 0.5 and 5 eV, but rises to 114 μm² per μm³ by 5 eV. The sphere's plasmon needs ε₁ near −3.5 and a small ε₂.", "From 2.98 eV to 4.58 eV, ε₁ is negative for one polarisation and positive for another, and that is the widest of several such stretches. But to count as hyperbolic it has to be larger in size than ε₂ in both, and no such range is 0.05 eV wide. Within that stretch it comes nearest at 3.40 eV, where ε is −3.0 + 4.5i along b and 2.6 + 4.2i nearly perpendicular to the ab plane."]}, "run_times": {"this_property": ["r²SCAN single point with independent-particle optics (9 atoms, 288 k-points, 156 bands, k·p interpolation between the k-points): 53 s on 16 vCPUs (AMD EPYC)."]}}